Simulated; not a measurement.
{"formula": "Sc2NiAl8", "space_group": "P4/mmm", "property": "surface energy and work function", "of": {"face": "(0 0 1)", "terminations": ["ScAl, with 2 Al at 1.99 Å beneath it as cut", "2 Al, with ScAl at 2.04 Å beneath it as cut"]}, "method": {"name": "r²SCAN on a slab", "program": "dft", "known_error": "In our r²SCAN tests, work functions were 0.2 eV too low on average and up to 0.7 (37 faces of 16 crystals), and five elements' mean surface energies within 21% of measurement; compounds' are untested."}, "notes": ["The surface stress is rough: in our test on one face of a metal, it went from 0.8 to 1.9 N/m with the mesh and the thickness.", "The cut breaks 23.7 Al–Al (2.91 Å) and 23.7 Sc–Al (2.88 Å) bonds per nm², for the two new faces together.", "The slab's two sides differ, so its energy and stress are their means, and any pair of numbers is in the order of the terminations.", "The slab is bare and stoichiometric. A learned potential (PET-OMat) chose its cut and starting positions, from which r²SCAN relaxed it, with its middle held. A reconstruction may have been missed, and no other thickness was tried."], "values": {"mean_surface_energy_J_per_m2": 1.39, "work_function_eV": [3.57, 4.4], "mean_tensile_surface_stress_averaged_over_directions_N_per_m": 1.9, "outer_atoms_move_out_from_slab_middle_A": [{"Sc": 0.0, "Al": -0.09}, {"Al": 0.06}]}, "structure": {"cell": {"a": 4.111, "c": 10.694}, "sites": [["Sc", "2g", 0, 0, 0.311], ["Ni", "1a", 0, 0, 0], ["Al", "2e", 0, 0.5, 0.5], ["Al", "2h", 0.5, 0.5, 0.3071], ["Al", "4i", 0, 0.5, 0.1233]], "relaxed_in": "r²SCAN", "starting_structure": "a calculated one from the Alexandria database", "slab": {"atoms": 11, "thickness_A": 10.7, "surface_cell": {"a": 4.11, "b": 4.11, "gamma": 90.0}}}, "ground_state": {"method": "r²SCAN", "program": "dft", "energy_above_hull_meV_per_atom": 4, "magnetic_order": "none"}, "notes_on_the_results": {"notes": ["Another cut of this face gives 1.46 J/m², as the mean of its two sides."]}, "run_times": {"this_property": ["The learned potential PET-OMat, first guess at the structure, which DFT may not use (11 atoms): 8 s on 4 vCPUs (Intel Xeon).", "The learned potential PET-OMat, screening and relaxations of candidate slabs, 3 runs (at most 112 atoms): from 22 s (1 face) to 3.7 min (13 faces) on 16 vCPUs, summing to 4.6 min.", "r²SCAN relaxation in a fixed cell, 3 runs (cell with vacuum, 4 steps): from 5 s (11 atoms, 81 k-points) to 92 s (55 atoms, 21 k-points) on 16 vCPUs, summing to 2.2 min.", "r²SCAN relaxation in a fixed cell (22 atoms, 49 k-points, cell with vacuum, 4 steps): 74 s on 4 vCPUs (Intel Xeon 6975P-C).", "r²SCAN single point, 3 runs: from 11 s (11 atoms, 1,372 k-points) to 1.7 min (55 atoms, 40 k-points, cell with vacuum) on 16 vCPUs, summing to 2.3 min.", "r²SCAN single point (11 atoms, 1,160 k-points): 4 s on one H100 GPU.", "r²SCAN single point, 4 runs: from 27 s (11 atoms, 196 k-points, cell with vacuum) to 75 s (22 atoms, 100 k-points, cell with vacuum) on 4 vCPUs (Intel Xeon), summing to 3.1 min.", "Together these used 2.7 vCPU-hours and 4 s of an H100.", "These runs were for 4 cuts of its faces together."]}}